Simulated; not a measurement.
{"formula": "ZrRh4Zn2Al", "space_group": "P4/mmm", "property": "Bader charges", "method": {"name": "r²SCAN, with Bader's analysis of the density", "program": "our DFT code", "known_error": "In our tests on over 100 crystals, our DFT code's and VASP's mean charges of an element differed by 0.01 e in the median, and by about 0.3 e at most, in perchlorates, where our DFT code's match a calculation with all the electrons."}, "notes": ["Sites are numbered by element in the order of the structure's list, and are given only where an element's atoms differ by 0.05 e or more.", "A Bader charge is not an oxidation state: in a salt it's usually smaller, and in an alloy it also counts how the atoms share the space.", "Our own script averages the atoms' charges, and gives any maximum of the density on a bond between two like atoms of a non-metal or metalloid to those atoms.", "Electrons between the atoms, as in an electride, count as an atom's unless the density has a maximum there."], "values": {"mean_charges_e": {"Zr": 1.72, "Rh": -1.09, "Zn": 0.34, "Al": 1.95}, "charges_of_unlike_sites_e": {"Zn1": 0.4, "Zn2": 0.28}, "mean_basin_volumes_Å3": {"Zr": 11.9, "Rh": 18.5, "Zn": 11.2, "Al": 5.8}}, "structure": {"cell": {"a": 4.293, "c": 6.189}, "sites": [["Zr", "1a", 0, 0, 0], ["Rh", "4i", 0, 0.5, 0.2642], ["Zn", "1b", 0, 0, 0.5], ["Zn", "1c", 0.5, 0.5, 0], ["Al", "1d", 0.5, 0.5, 0.5]], "relaxed_in": "r²SCAN", "starting_structure": "a calculated one from the Open Quantum Materials Database"}, "ground_state": {"method": "r²SCAN", "program": "our DFT code", "energy_above_hull_meV_per_atom": 0, "magnetic_order": "none"}, "run_times": {"this_property": ["Our DFT code, r²SCAN single point with Bader charges (8 atoms, 768 k-points): 25 s on 4 vCPUs (AMD EPYC)."]}}